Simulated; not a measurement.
{"formula": "CaY2HfO6", "space_group": "R3", "property": "infrared spectrum", "method": {"name": "r²SCAN, from the harmonic vibrations at Γ and the Born charges", "program": "dft", "known_error": "In our tests of r²SCAN on 200 measured infrared and Raman lines of 41 crystals, half of the frequencies were within 1.6% and nine in ten within 7%, soft ones worst, but no intensity was compared with a measurement."}, "notes": ["By symmetry, the optical modes are 9A + 9E, seen in both Raman and infrared spectra.", "Only a few kinds of bond are examined in naming a mode's motion, so it may also stretch others.", "The lines are at their harmonic, transverse frequencies. Stability away from Γ wasn't calculated. Intensities are areas, averaged over directions and for a mole of the formula as it's written. A relative one has the largest as 100. Brackets give the direction of the field that is absorbed. Only the main shares of the kinetic energy are given.", "The values leave out spin–orbit coupling.", "The remaining notes are on the crystal's structure and ground state.", "The gap in r²SCAN is typically 20 to 30% too narrow, by our tests."], "values": {"infrared_active_lines": 18, "strongest_line_cm-1": 304, "its_intensity_km_per_mol": 2743, "total_intensity_km_per_mol": 8915, "highest_polar_longitudinal_frequency_cm-1": 652, "lines": [{"frequency_cm-1": 141, "symmetry": "A (∥ c)", "relative_intensity": 0, "raman_active": true, "kinetic_energy": "Y 58%, Hf 29%"}, {"frequency_cm-1": 173, "symmetry": "E (⊥ c)", "relative_intensity": 0, "raman_active": true, "kinetic_energy": "Y 58%, Hf 36%"}, {"frequency_cm-1": 211, "symmetry": "A (∥ c)", "relative_intensity": 1, "raman_active": true, "kinetic_energy": "Y 59%, Ca 28%"}, {"frequency_cm-1": 217, "symmetry": "E (⊥ c)", "relative_intensity": 1, "raman_active": true, "kinetic_energy": "Y 65%"}, {"frequency_cm-1": 246, "symmetry": "A (∥ c)", "relative_intensity": 35, "raman_active": true, "kinetic_energy": "Ca 38%, O 38%, Y 24%"}, {"frequency_cm-1": 252, "symmetry": "E (⊥ c)", "relative_intensity": 3, "raman_active": true, "kinetic_energy": "O 48%, Ca 33%, Y 16%"}, {"frequency_cm-1": 272, "symmetry": "E (⊥ c)", "relative_intensity": 18, "raman_active": true, "kinetic_energy": "O 55%, Ca 28%"}, {"frequency_cm-1": 289, "symmetry": "A (∥ c)", "relative_intensity": 22, "raman_active": true, "kinetic_energy": "O 47%, Hf 20%, Y 19%"}, {"frequency_cm-1": 304, "symmetry": "E (⊥ c)", "relative_intensity": 100, "raman_active": true, "kinetic_energy": "O 82%"}, {"frequency_cm-1": 328, "symmetry": "A (∥ c)", "relative_intensity": 0, "raman_active": true, "kinetic_energy": "O 98%"}, {"frequency_cm-1": 376, "symmetry": "E (⊥ c)", "relative_intensity": 63, "raman_active": true, "kinetic_energy": "O 93%", "motion": "stretches Y–O"}, {"frequency_cm-1": 386, "symmetry": "A (∥ c)", "relative_intensity": 27, "raman_active": true, "kinetic_energy": "O 96%", "motion": "stretches Y–O"}, {"frequency_cm-1": 422, "symmetry": "E (⊥ c)", "relative_intensity": 28, "raman_active": true, "kinetic_energy": "O 96%", "motion": "stretches Hf–O and Y–O"}, {"frequency_cm-1": 449, "symmetry": "A (∥ c)", "relative_intensity": 11, "raman_active": true, "kinetic_energy": "O 98%", "motion": "stretches Hf–O"}, {"frequency_cm-1": 475, "symmetry": "E (⊥ c)", "relative_intensity": 8, "raman_active": true, "kinetic_energy": "O 97%"}, {"frequency_cm-1": 508, "symmetry": "E (⊥ c)", "relative_intensity": 5, "raman_active": true, "kinetic_energy": "O 99%", "motion": "stretches Y–O and Hf–O"}, {"frequency_cm-1": 586, "symmetry": "A (∥ c)", "relative_intensity": 0, "raman_active": true, "kinetic_energy": "O 100%", "motion": "stretches Y–O"}, {"frequency_cm-1": 644, "symmetry": "A (∥ c)", "relative_intensity": 0, "raman_active": true, "kinetic_energy": "O 100%", "motion": "stretches Hf–O"}]}, "structure": {"cell": {"a": 5.692, "c": 14.922}, "sites": [["Ca", "3a", 0, 0, 0], ["Y", "3a", 0, 0, 0.2186], ["Y", "3a", 0, 0, 0.7212], ["Hf", "3a", 0, 0, 0.5093], ["O", "9b", 0.0073, 0.3699, 0.7803], ["O", "9b", 0.0584, 0.6732, 0.2733]], "relaxed_in": "r²SCAN", "starting_structure": "a calculated one from the Alexandria database"}, "ground_state": {"method": "r²SCAN", "program": "dft", "energy_above_hull_meV_per_atom": 49, "magnetic_order": "none"}, "notes_on_the_results": {"notes": ["The Born charges, as means over directions and each element's atoms, are 2.50 for Ca, 3.79 for Y, 4.72 for Hf and −2.47 for O. A line's dipole needn't follow from the mean Born charges, since their principal values run from −3.39 to −1.55 for O."]}, "run_times": {"this_property": ["r²SCAN DFPT Γ-point phonons, permittivity and Born charges with their ground state (10 atoms, 4×4×4 k-mesh, further k-points of its own for the field's response): 23 s on 16 vCPUs (Intel Xeon)."]}}